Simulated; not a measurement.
{"formula": "Mn(PO4)F", "space_group": "P-1", "property": "Bader charges", "method": {"name": "r²SCAN+U (U = 1.7 eV on Mn), with Bader's analysis of the density", "program": "our DFT code", "known_error": "In our tests on over 100 crystals, our DFT code's and VASP's mean charges of an element differed by 0.01 e in the median, and by about 0.3 e at most, in perchlorates, where our DFT code's match a calculation with all the electrons."}, "notes": ["A Bader charge is not an oxidation state: in a salt it's usually smaller, and in an alloy it also counts how the atoms share the space.", "Our own script averages the atoms' charges, and gives any maximum of the density on a bond between two like atoms of a non-metal or metalloid to those atoms.", "The remaining notes are on the crystal's structure and ground state.", "In our tests on oxides, the gap in r²SCAN with a U missed measured ones by 0.5 eV on average, and was about as often too wide as too narrow.", "r²SCAN+U can choose the wrong magnetic order, or give one to a crystal that really has none."], "values": {"mean_charges_e": {"Mn": 2.18, "P": 3.89, "O": -1.36, "F": -0.62}, "mean_basin_volumes_Å3": {"Mn": 6.5, "P": 2.7, "O": 14.2, "F": 12.1}}, "structure": {"cell": {"a": 5.014, "b": 5.062, "c": 7.04, "alpha": 109.58, "beta": 106.96, "gamma": 97.06}, "sites": [["Mn", "1a", 0, 0, 0], ["Mn", "1h", 0.5, 0.5, 0.5], ["P", "2i", 0.0599, 0.3805, 0.7364], ["O", "2i", 0.1458, 0.1658, 0.8395], ["O", "2i", 0.1617, 0.6906, 0.9088], ["O", "2i", 0.2051, 0.3467, 0.569], ["O", "2i", 0.2687, 0.7052, 0.3782], ["F", "2i", 0.3537, 0.183, 0.2323]], "relaxed_in": "r²SCAN+U (U = 1.7 eV on Mn)", "starting_structure": "a calculated one from the Materials Project"}, "ground_state": {"method": "r²SCAN+U", "program": "our DFT code", "energy_above_hull_meV_per_atom": 31, "magnetic_order": "ferromagnetic"}, "run_times": {"this_property": ["Our DFT code, r²SCAN+U single point with Bader charges (14 atoms, 288 k-points, spin-polarised): 37 s on 16 vCPUs (AMD EPYC)."]}}